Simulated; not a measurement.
{"material": "amorphous Ge₄₄As₈Se₂₄Te₂₄", "nominal_atomic_percent": {"As": 8.0, "Ge": 44.0, "Se": 24.0, "Te": 24.0}, "how_its_cells_were_made": "A learned potential (a NEP) cooled 6 melts of about 100 atoms (starting temperature 1200 K) at 0.7 K/ps, under 0.3 GPa, and another, PET-MAD, annealed them. VASP, in r²SCAN+rVV10 without spin, then relaxed each glass's atoms and volume at 0 K. The melts were cooled under a load, which was chosen to bring six trial glasses near their measured densities. So fast a quench leaves more disorder than a real glass has, and the composition may really crystallise or unmix.", "cell": "Number 3 of 6. One cell's values scatter about the glass's.", "atoms_in_the_cell": {"As": 8, "Ge": 44, "Se": 24, "Te": 24}, "structure": {"method": "A learned potential's quench, last relaxed in r²SCAN+rVV10 by our DFT code.", "cubic_cell_side_angstrom": 14.263, "positions_angstrom": {"As": [[5.24, 10.49, 0.95], [7.62, 10.43, 0.39], [3.12, 2.69, 5.46], [8.81, 3.81, 7.65], [6.89, 5.28, 11.45], [5.85, 7.6, 11.86], [9.38, 1.65, 8.8], [1.08, 3.73, 8.27]], "Ge": [[0.61, 8.49, 0.05], [13.79, 11.11, 2.39], [3.5, 0.82, 11.1], [11.37, 4.22, 11.88], [11.78, 2.43, 8.7], [13.99, 2.42, 9.91], [2.42, 8.82, 3.54], [6.95, 6.19, 1.13], [0.46, 10.18, 10.65], [13.64, 3.05, 12.46], [8.56, 9.66, 2.62], [2.52, 1.58, 0.44], [4.93, 4.27, 6.0], [0.53, 11.12, 6.58], [9.36, 13.54, 11.31], [7.33, 5.19, 9.06], [13.45, 13.47, 11.34], [11.1, 11.76, 5.91], [13.68, 4.49, 0.46], [7.25, 8.59, 10.04], [13.82, 4.75, 6.56], [13.76, 7.49, 8.97], [4.37, 10.9, 9.74], [4.5, 0.67, 5.34], [4.72, 12.94, 0.89], [6.79, 12.18, 11.86], [13.37, 6.61, 3.13], [2.67, 3.89, 3.19], [3.27, 4.22, 9.83], [7.11, 3.08, 6.03], [12.02, 13.36, 0.62], [4.14, 14.2, 2.99], [0.21, 5.92, 10.89], [9.71, 13.74, 3.47], [5.98, 3.48, 13.09], [1.95, 10.7, 8.69], [9.23, 5.42, 12.34], [1.12, 1.64, 6.8], [7.44, 8.08, 13.81], [8.62, 7.51, 5.01], [8.16, 11.43, 8.27], [2.39, 12.1, 5.35], [7.1, 5.97, 3.64], [8.31, 0.49, 0.5]], "Se": [[7.11, 9.45, 4.42], [4.33, 2.16, 9.22], [2.58, 13.53, 14.1], [8.75, 7.11, 8.91], [3.63, 13.4, 6.92], [3.91, 10.49, 4.57], [11.49, 13.21, 10.05], [9.78, 7.64, 2.73], [6.07, 14.23, 13.66], [11.56, 4.71, 9.51], [12.73, 6.29, 12.56], [9.84, 12.91, 13.67], [0.9, 5.35, 4.7], [14.19, 11.56, 12.51], [4.7, 5.83, 4.23], [7.56, 13.55, 2.54], [6.59, 0.82, 6.42], [4.4, 2.11, 1.89], [12.67, 9.48, 9.72], [5.53, 13.0, 9.85], [13.16, 12.85, 6.32], [8.61, 10.45, 10.56], [13.36, 0.67, 13.26], [11.95, 4.9, 2.06]], "Te": [[4.65, 5.4, 0.2], [0.55, 2.35, 2.0], [8.0, 3.46, 3.66], [9.84, 7.85, 12.94], [12.46, 2.56, 6.08], [10.09, 9.76, 7.12], [4.92, 5.84, 8.12], [1.06, 0.02, 9.64], [11.29, 1.11, 2.29], [5.98, 9.63, 7.95], [10.76, 11.3, 3.2], [1.97, 10.36, 1.26], [1.27, 6.3, 1.36], [12.3, 6.83, 6.87], [2.0, 8.1, 8.17], [1.56, 13.76, 3.55], [2.48, 3.11, 12.58], [8.42, 4.15, 0.26], [12.53, 9.17, 0.87], [9.61, 13.87, 6.06], [9.11, 2.02, 11.38], [1.68, 8.1, 11.89], [4.66, 10.39, 12.54], [14.17, 9.37, 4.68]]}}, "density": {"method": "The volume that VASP's r²SCAN+rVV10 gave after the learned potential's quench.", "known_error": "It was about 4% under the measured density in 32 chalcogenide glasses and films.", "g_per_cm3": 5.01}, "thermal_conductivity": {"method": "Calculated by the harmonic theory of Allen and Feldman, in r²SCAN+rVV10 without spin, by our plane-wave PAW DFT code. That relaxed the cell's atoms again at its volume, to 0.003 eV/Å, and found its force constants by perturbation theory, at 300 eV and Γ. They were interpolated to 4×4×4 wavevectors. The long-ranged forces of the Born charges are left out in this cell, where the filled and empty levels at that k-point, which may be a defect's, lie within 0.5 eV, and the levels there are smeared by 0.05 eV. A mode's diffusivity sums its couplings to the others by the heat flux, and we gave that sum's delta function a Gaussian's standard deviation of 0.38 meV, which is four spacings of the lower half of the modes. The modes have Bose–Einstein statistics, and the structure is frozen at every temperature. Anharmonicity, the long free paths of sound waves, any electrons' heat and a film's interfaces are left out.", "known_error": "It usually reads low, and it failed its check on changes. For about 35 chalcogenide glasses and films at room temperature, it gave a median of about 0.75 of the measured value, and 0.6 to 1.15 for eight in ten. Most bulk selenides read about 0.7, as did Ge₂Sb₂Te₅, the best-measured film, while one laboratory's films and two Te-rich glasses mostly read high. It followed the changes among bulk Ge–Ga–Se glasses, but among like tellurides it did worse than assuming none. Other temperatures are unchecked, and many such glasses soften or crystallise below 600 K.", "cautions": ["Some of these results are doubtful; see the notes after them."], "at_300_k_w_per_m_k": 0.168, "along_x_y_and_z_at_300_k_w_per_m_k": [0.154, 0.164, 0.186], "by_temperature_w_per_m_k": {"100 K": 0.154, "150 K": 0.162, "200 K": 0.166, "250 K": 0.167, "300 K": 0.168, "400 K": 0.169, "500 K": 0.17, "600 K": 0.17}, "notes_on_the_results": {"cautions": ["In this cell, some interpolated modes away from Γ are imaginary, and are left out.", "In this cell, halving or doubling the Gaussian changes the value at 100 K by 11%."]}}, "run_times": ["r²SCAN+rVV10 relaxation, perturbation theory and Allen–Feldman sums in our DFT code (100 atoms): 922 s on 16 vCPUs (AMD EPYC)."]}